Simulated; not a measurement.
{"formula": "HfTiN", "space_group": "P3m1", "property": "Bader charges", "method": {"name": "r²SCAN, with Bader's analysis of the density", "program": "our DFT code", "known_error": "In our tests on over 100 crystals, our DFT code's and VASP's mean charges of an element differed by 0.01 e in the median, and by about 0.3 e at most, in perchlorates, where our DFT code's match a calculation with all the electrons."}, "notes": ["A Bader charge is not an oxidation state: in a salt it's usually smaller, and in an alloy it also counts how the atoms share the space.", "Our own script averages the atoms' charges, and gives any maximum of the density on a bond between two like atoms of a non-metal or metalloid to those atoms.", "Electrons between the atoms, as in an electride, count as an atom's unless the density has a maximum there.", "The values leave out spin–orbit coupling."], "caution": "The crystal's structure or ground state is in some doubt; see the notes after the results.", "values": {"mean_charges_e": {"Hf": 0.89, "Ti": 1.15, "N": -1.93}, "mean_basin_volumes_Å3": {"Hf": 17.4, "Ti": 12.2, "N": 11.8}, "electrons_outside_the_atoms_per_formula_unit": 0.11}, "structure": {"cell": {"a": 3.122, "c": 4.969}, "sites": [["Hf", "1a", 0, 0, 0], ["Ti", "1b", "1/3", "2/3", 0.4912], ["N", "1c", "2/3", "1/3", 0.2644]], "relaxed_in": "r²SCAN", "starting_structure": "a calculated one from the Alexandria database"}, "ground_state": {"method": "r²SCAN", "program": "our DFT code", "energy_above_hull_meV_per_atom": 65, "magnetic_order": "ferromagnetic", "kind_of_order_is_decided_in_this_method": false}, "notes_on_the_results": {"notes": ["The density has maxima away from the nuclei, whose 0.11 electrons per formula unit belong to no atom.", "The remaining notes are on the crystal's structure and ground state.", "Another structure of this formula, one from OQMD in space group Cmmm, lies 46 meV per atom below the crystal.", "The magnetic order is undecided, since the lowest states are too close to rank with confidence. DFT often gives a metal weak moments that the real one lacks, so this one's may not be real."]}, "run_times": {"this_property": ["Our DFT code, r²SCAN single point with Bader charges (3 atoms, 6,048 k-points, spin-polarised): 2.6 min on 4 vCPUs (AMD EPYC)."]}}